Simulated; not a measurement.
{"formula": "C12H14N2O", "space_group": "P-1", "property": "orbital make-up of the electronic states", "method": {"name": "r²SCAN+rVV10, with Löwdin's projections of the states", "program": "our DFT code", "known_error": "In our tests on 61 crystals, our DFT code and VASP agreed within 0.05 eV on a centre and 1 point on a share nine times in ten, but another choice of orbitals often changes a share by 10 to 60% of itself, and typically moves a centre by 0.1 eV, or by 0.3 for an early metal's d and 0.7 for a metal's p."}, "notes": ["Our DFT code projects the states on free atoms' orbitals, made orthogonal by Löwdin's method, and our own script averages over energy, so counts and shares are approximate.", "A shell's centre is the mean energy of the middle 80% of its filled states, over all its element's atoms, and its marks are the means around their 10% and 90% points. Its count includes its share of the bonds, so a formally empty shell has one too.", "Energies are from the valence-band top, and states are counted down to −12 eV. A shell may have gaps between its marks, so its centre is a mean and needn't be a level. Weight in a distant band can pull a mark far out, and the centre too.", "The shares of the highest filled and the lowest empty state are means over any states that are degenerate with them. Those within 0.3 eV can differ, since a flatter band nearby can outweigh that state.", "The rest of the states lies in shells that aren't named, such as most elements' outer s, or in no orbital, as between the atoms."], "caution": "Some of these results are doubtful; see the notes after them.", "structure": {"cell": {"a": 5.618, "b": 9.159, "c": 10.255, "alpha": 77.99, "beta": 78.82, "gamma": 76.49}, "sites": [["C", "2i", 0.0188, 0.3728, 0.2434], ["C", "2i", 0.0889, 0.216, 0.0615], ["C", "2i", 0.0925, 0.7278, 0.8192], ["C", "2i", 0.2538, 0.9665, 0.7195], ["C", "2i", 0.2589, 0.7241, 0.2355], ["C", "2i", 0.2902, 0.0908, 0.5942], ["C", "2i", 0.2917, 0.6548, 0.3675], ["C", "2i", 0.3364, 0.6378, 0.8644], ["C", "2i", 0.3742, 0.8431, 0.1652], ["C", "2i", 0.4422, 0.1762, 0.6355], ["C", "2i", 0.445, 0.7044, 0.4331], ["C", "2i", 0.4773, 0.1052, 0.7682], ["H", "2i", 0.0188, 0.1363, 0.0205], ["H", "2i", 0.0765, 0.4634, 0.1648], ["H", "2i", 0.0519, 0.8775, 0.6299], ["H", "2i", 0.1166, 0.5747, 0.6791], ["H", "2i", 0.1168, 0.313, 0.9817], ["H", "2i", 0.1804, 0.3073, 0.2883], ["H", "2i", 0.1373, 0.6853, 0.1858], ["H", "2i", 0.2682, 0.1599, 0.0917], ["H", "2i", 0.195, 0.5642, 0.4184], ["H", "2i", 0.3002, 0.5376, 0.9382], ["H", "2i", 0.3457, 0.8946, 0.0627], ["H", "2i", 0.4216, 0.7058, 0.9102], ["H", "2i", 0.4663, 0.5975, 0.7794], ["H", "2i", 0.4733, 0.6536, 0.5358], ["O", "2i", 0.2137, 0.1033, 0.4885], ["N", "2i", 0.1356, 0.8596, 0.713], ["N", "2i", 0.3591, 0.9805, 0.8183]], "relaxed_in": "r²SCAN+rVV10", "starting_structure": "a measured one from the Crystallography Open Database"}, "values": {"filled_shells": {"C 2p": {"electrons_per_atom": 2.7, "centre_eV": -5.0, "lower_mark_eV": -8.8, "upper_mark_eV": -1.8}, "H 1s": {"electrons_per_atom": 0.6, "centre_eV": -5.3, "lower_mark_eV": -9.1, "upper_mark_eV": -3.3}, "O 2p": {"electrons_per_atom": 4.6, "centre_eV": -4.46, "lower_mark_eV": -7.6, "upper_mark_eV": -0.9}, "N 2p": {"electrons_per_atom": 3.7, "centre_eV": -4.61, "lower_mark_eV": -10.0, "upper_mark_eV": -0.3}}, "shares_within_0.3_eV_of_the_valence_band_top_percent": {"C 2p": 51, "N 2p": 46, "O 2p": 2, "the rest": 1}, "shares_within_0.3_eV_of_the_conduction_band_bottom_percent": {"C 2p": 65, "O 2p": 19, "N 2p": 12, "the rest": 3}, "shares_of_the_highest_filled_state_percent": {"C 2p": 53, "N 2p": 43, "O 2p": 2, "the rest": 1}, "shares_of_the_lowest_empty_state_percent": {"C 2p": 67, "O 2p": 17, "N 2p": 12, "H 1s": 1, "the rest": 3}}, "ground_state": {"method": "r²SCAN+rVV10", "program": "our DFT code", "energy_above_hull_meV_per_atom": 160, "magnetic_order": "none"}, "notes_on_the_results": {"notes": ["What a shell has below the lowest energy that is counted, as in the 2s bands of N, O and F, is left out, so its count can be short. That limit may run through a band here, so the marks and centres of N 2p may depend on it.", "The remaining notes are on the crystal's structure and ground state.", "Its volume ends 9% smaller than in the measured structure from which it began. The calculation leaves out thermal and zero-point expansion.", "In our tests on crystals of molecules, so narrow a gap in r²SCAN+rVV10 was typically 25 to 40% narrower than HSE06's, which may itself be too narrow."]}, "run_times": {"this_property": ["Our DFT code, r²SCAN+rVV10 single point with density of states (58 atoms, 45 k-points, 462-point k-mesh for the density of states): 2.6 min on 16 vCPUs (Intel Xeon)."]}}